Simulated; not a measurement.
{"formula": "Nb2SeSBr2", "space_group": "Imm2", "property": "electric field gradients and quadrupole couplings", "method": {"name": "r²SCAN", "program": "dft", "known_error": "In our tests on 74 crystals, 83 quadrupole couplings of various elements lay typically 10% from the measured ones, and within 25% four times in five, though small ones can be far off."}, "notes": ["The gradients are for atoms at rest. Vzz is the tensor's principal value of largest size. A coupling is the size of eQVzz/h, for the isotope's tabulated quadrupole moment Q (Stone, IAEA, INDC(NDS)-0833, 2021). A site's number counts its element's sites in the structure's order."], "caution": "Some of these results are doubtful; see the notes after them.", "structure": {"cell": {"a": 7.215, "b": 7.599, "c": 10.288}, "sites": [["Nb", "4c", 0.1895, 0, 0], ["Nb", "4d", 0, 0.2182, 0.1929], ["Se", "4c", 0.2533, 0, 0.2435], ["S", "4d", 0, 0.2604, 0.9648], ["Br", "4c", 0.2522, 0, 0.7219], ["Br", "4d", 0, 0.2712, 0.4693]], "relaxed_in": "r²SCAN", "starting_structure": "a calculated one, made by putting other elements into a structure from the Materials Project or the Crystallography Open Database and relaxing it with the learned potential PET-OMat"}, "values": {"sites": {"Nb1": {"Vzz_1e21_V_per_m2": -6.09, "asymmetry": 0.98, "isotope": "93Nb", "quadrupole_coupling_size_MHz": 47.2, "highest_NQR_line_MHz": 7.21}, "Nb2": {"Vzz_1e21_V_per_m2": -8.9, "asymmetry": 0.8, "isotope": "93Nb", "quadrupole_coupling_size_MHz": 68.8, "highest_NQR_line_MHz": 10.9}, "Se": {"Vzz_1e21_V_per_m2": -1.68, "asymmetry": 0.98}, "S": {"Vzz_1e21_V_per_m2": -2.66, "asymmetry": 0.01, "isotope": "33S", "quadrupole_coupling_size_MHz": 4.46, "highest_NQR_line_MHz": 2.23}, "Br1": {"Vzz_1e21_V_per_m2": -12.7, "asymmetry": 0.16, "Vzz_axis": "at 68° to its shortest bond (to Nb)", "isotope": "79Br", "quadrupole_coupling_size_MHz": 94.6, "highest_NQR_line_MHz": 47.5}, "Br2": {"Vzz_1e21_V_per_m2": -13.4, "asymmetry": 0.08, "Vzz_axis": "at 61° to its shortest bond (to Nb)", "isotope": "79Br", "quadrupole_coupling_size_MHz": 100.0, "highest_NQR_line_MHz": 50.0}}}, "ground_state": {"method": "r²SCAN", "program": "dft", "energy_above_hull_meV_per_atom": 13, "magnetic_order": "none", "kind_of_order_is_decided_in_this_method": false}, "notes_on_the_results": {"notes": ["By Löwdin's projections, Br1's p orbital along the axis of Vzz holds 1.84 electrons, and the two across it 1.74 each on average; Br2's p orbital along the axis of Vzz holds 1.86 electrons, and the two across it 1.75 each on average. These counts move charge from anions to cations, so they compare only between sites with like neighbours, and to about 0.03 electron. In our tests an imbalance of under 0.2 electron followed the gradient poorly.", "Where the asymmetry is near 1, Vzz's sign and axis say little.", "The remaining notes are on the crystal's structure and ground state.", "A rougher run with a net moment of 2 μB held in the primitive cell lay 15.0 meV per atom lower, so a state with moments probably lies lower.", "In r²SCAN, a gap as narrow as this crystal's is often half the real one, or less."]}, "run_times": {"this_property": ["r²SCAN single point with electric field gradients (12 atoms, 144 k-points): 35 s on 4 vCPUs (Intel Xeon).", "r²SCAN single point (12 atoms, 144 k-points): 47 s on 4 vCPUs (Intel Xeon).", "Together these used 5.5 vCPU-minutes."]}}